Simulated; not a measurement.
{"formula": "Ni6In2C", "space_group": "P4/mmm", "property": "plasma frequency and Fermi velocity", "method": {"name": "r²SCAN", "program": "The DFT code and BoltzTraP2 26.3.1", "known_error": "In our tests on 28 metals, its plasma frequencies missed the measured ones by 13% in the median and were mostly too high, most of all in the magnets Fe and FeSn, at 1.7 and 2.6 times the measured."}, "notes": ["BoltzTraP2 interpolated the bands from 450 irreducible k-points. The sums over the Fermi surface are at 300 K, without spin–orbit coupling. The plasma frequency is Drude's, unscreened. All electrons are taken to have one mean free path λ, which isn't calculated. Correlations that make electrons heavier are left out.", "These are the figures of the magnetic order that is given, and can change much with that order."], "caution": "The crystal's structure or ground state is in some doubt; see the notes after the results.", "values": {"plasma_frequency_eV": 3.32, "rms_fermi_velocity_1e5_m_per_s": 2.7, "resistivity_times_mean_free_path_1e-16_ohm_m2": 14.2, "lowest_plasma_frequency_eV": 3.04, "highest_plasma_frequency_eV": 3.46, "resistivity_times_mean_free_path_along_best_axis_1e-16_ohm_m2": 13.2, "resistivity_times_mean_free_path_along_worst_axis_1e-16_ohm_m2": 16.5, "spin_polarisation_of_current_percent": 35}, "structure": {"cell": {"a": 3.81, "c": 7.398}, "sites": [["Ni", "2e", 0, 0.5, 0.5], ["Ni", "2f", 0, 0.5, 0], ["Ni", "2g", 0, 0, 0.254], ["In", "2h", 0.5, 0.5, 0.2603], ["C", "1a", 0, 0, 0]], "relaxed_in": "r²SCAN", "starting_structure": "a calculated one from the Materials Project"}, "ground_state": {"method": "r²SCAN", "program": "dft", "energy_above_hull_meV_per_atom": 50, "magnetic_order": "ferromagnetic", "kind_of_order_is_decided_in_this_method": false}, "notes_on_the_results": {"notes": ["The plasma frequency is 3.46 eV in the ab plane and 3.04 along c, with a root mean square of 3.32.", "The resistivity times λ is 13.2 × 10⁻¹⁶ Ω m² in the ab plane and 16.5 along c, with a harmonic mean of 14.2.", "The mean plasma frequency is 2.73 eV for the majority spin and 1.90 eV for the minority spin, which add in squares. In these sums the two spins have 0.25 and 0.44 states per eV and atom, with root-mean-square velocities of 3.65 and 1.94 × 10⁵ m/s. With one relaxation time, the current's spin polarisation is 35%, in favour of the majority spin.", "The remaining notes are on the crystal's structure and ground state.", "The crystal lies 50 meV per atom above another structure of this formula, one built by analogy with a form of Ni₆In₂N, in space group Fm-3m.", "The magnetic order is undecided, since the lowest states are too close to rank with confidence. DFT often gives a metal weak moments that the real one lacks, so this one's may not be real."]}, "run_times": {"this_property": ["r²SCAN single point with band energies, 5 runs (9 atoms, 810 k-points, spin-polarised): from 14 s (bands at 75 k-points) to 28 s (bands at 320 k-points) on 16 vCPUs (AMD EPYC), summing to 1.8 min.", "BoltzTraP2, band interpolation and Boltzmann transport, 3 runs (9 atoms, 12 bands): from 5 s (75 irreducible k-points) to 8 s (450 irreducible k-points) on 4 vCPUs (AMD EPYC), summing to 18 s.", "Together these used 30 vCPU-minutes."]}}